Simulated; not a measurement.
{"formula": "Cd4Te2SeS", "space_group": "I-42m", "property": "point defect", "of": {"defect": "F on S's site"}, "method": {"name": "HSE06 supercell at one k-point, with the atoms held where r²SCAN+rVV10 left them after a search in PBEsol, and corrected for its size", "program": "VASP 6.6.1, with our DFT code for the band gap and the permittivities, and pydefect 0.10.1 for the correction", "known_error": "Twenty donors' levels were 0.13 eV from measured ones on average, but the eight deeper than 0.1 eV were 0.3 off and the worst 1.2."}, "notes": ["Charges from +1 to −1 were calculated, in a supercell of 48 atoms whose images lie 11.7 Å apart. There, at one mean-value k-point, away from Γ, VASP relaxed eleven defect structures with PBEsol, and then, with r²SCAN+rVV10, the best at each charge that the defect held. A relaxation stops, often at its first step in the second functional, once it is predicted to gain under 4 meV more in the first or 8 meV in the second, and that gain is counted. One that runs out of steps may have up to 50 meV left. The size correction (after Kumagai and Oba) uses a static permittivity of 10.2 to 10.3 by axis.", "Only the nearest neighbours are listed, so longer bonds may be left out.", "A shallow level's depth isn't the hybrid's own, since the model takes its mass and permittivity from the study in r²SCAN.", "The remaining notes are on the crystal's structure and ground state.", "Without spin–orbit coupling, a narrow gap in r²SCAN+rVV10 of a compound of Sb, Te, Hg or Tl can be too wide as well as too narrow.", "With spin–orbit coupling a gap in r²SCAN+rVV10 is usually too narrow, so it needn't be nearer the real one than the gap without."], "values": {"host_band_gap_eV": 1.38, "stable_charges": [1, 0], "transition_levels": [{"charges": "+1/0", "above_valence_band_eV": 1.36, "below_conduction_band_eV": 0.01, "kind": "shallow donor"}]}, "structure": {"cell": {"a": 6.262, "c": 12.422}, "sites": [["Cd", "8i", 0.2426, 0.2426, 0.3871], ["Te", "4d", 0, 0.5, 0.25], ["Se", "2a", 0, 0, 0], ["S", "2b", 0, 0, 0.5]], "relaxed_in": "r²SCAN+rVV10", "starting_structure": "a calculated one from the Alexandria database"}, "ground_state": {"method": "r²SCAN+rVV10", "program": "our DFT code", "energy_above_hull_meV_per_atom": 26, "magnetic_order": "none"}, "notes_on_the_results": {"notes": ["VASP then ran HSE06 on three of the defect's structures and on the perfect cell, with the atoms held. Those are the states that were stable in r²SCAN or might become so, and the hybrid hasn't tested any other charge. The valence-band top is the perfect cell's highest level, moved by r²SCAN's step from its k-point to the true top, and the gap of 1.4 eV is HSE06's by our DFT code. These values leave out spin–orbit coupling, which narrows the ground state's gap by 0.21 eV.", "As the Fermi level rises through the gap, the defect's charge goes from +1 to 0. (+1/0) is shallow: no deeper state of its electron was found, and a hydrogen-like model with a calculated band mass of 0.12 free-electron masses binds it by roughly 0.015 eV. No negative state was found to be stable in the gap (though the crossing (+1/−1) lies only 0.05 eV inside the conduction band).", "Counting from the valence-band top, the study from r²SCAN+rVV10's energies, in the same gap, has (+1/−1) at 1.22 eV.", "At a charge of +1, it has 3 Cd at 2.35 to 2.41 Å, where S had 4 Cd at 2.57 Å (of which 1 Cd is now 4.09 Å away), and lies 0.6 Å off the site, and one Cd atom has moved 0.9 Å away from the defect's site."]}, "run_times": {"this_property": ["Our DFT code, r²SCAN single point, 2 runs (8 atoms): 8 s (36 k-points) and 11 s (147 k-points) on 4 vCPUs (Intel Xeon).", "Our DFT code, r²SCAN single point with band energies, 3 runs (8 atoms): from 9 s (5×5×5 k-mesh, bands at 3 k-points) to 32 s (5×5×5 k-mesh, bands at 61 k-points) on 4 vCPUs (Intel Xeon), summing to 52 s.", "Our DFT code, HSE06 single point with band energies (8 atoms, 75 k-points, bands at 1 k-point): 85 s on 16 vCPUs (Intel Xeon).", "Our DFT code, r²SCAN DFPT Γ-point phonons, permittivity and Born charges with their ground state (8 atoms, 5×5×5 k-mesh, 9×9×9 k-mesh for the density and further k-points of its own for the field's response): 3.0 min on 4 vCPUs (Intel Xeon 6975P-C).", "pydefect, finite-size charge corrections, 11 runs: 2 s each on 4 vCPUs, summing to 22 s.", "Its runs, timed or not, include those on the perfect crystal, and the semilocal search for the defect's structures."]}}